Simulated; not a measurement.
{"formula": "GeSi2As3", "space_group": "C2/m", "property": "electronic permittivity and Born charges", "method": {"name": "HSE06 perturbation theory, with the ions held, on the structure from r²SCAN+rVV10", "program": "dft", "known_error": "In our tests of HSE06 on 19 crystals without moments, the electronic permittivity was typically 2% from the measured one, and at worst 35% too low."}, "notes": ["The indices and the reflectance, at normal incidence, hold well below the gap and above the vibrations, and the polarisability is by Clausius and Mossotti's relation. A single permittivity is a mean over directions, and the single index and the reflectance follow from the mean electronic permittivity. The principal indices are listed lowest first, and the birefringence is their spread.", "Tensors have x along a and y in the plane of a and b, and a Born tensor is that of the atom at its site's listed position, with a row for each direction of the field. An element's sites are numbered in the structure's order.", "The structure's stability wasn't tested in HSE06."], "caution": "Some of these results are doubtful; see the notes after them.", "values": {"electronic_permittivity": 10.1, "refractive_index": 3.17, "principal_refractive_indices": [2.88, 3.269, 3.353], "birefringence": 0.473, "reflectance_below_the_gap": 0.271, "electronic_polarisability_Å3_per_formula_unit": 24.9, "electronic_permittivity_tensor": [[8.82, 0, 0.99], [0, 11.2, 0], [0.99, 0, 10.2]], "born_charges_e": [{"site": "Ge", "mean": 1.08, "tensor": [[0.63, 0, 0.59], [0, 1.35, 0], [0.71, 0, 1.27]]}, {"site": "Si1", "mean": 0.93, "tensor": [[0.56, 0, 0.73], [0, 1.5, 0], [0.48, 0, 0.72]]}, {"site": "Si2", "mean": 0.91, "tensor": [[0.02, 0, 0.21], [0, 1.45, 0], [0.36, 0, 1.25]]}, {"site": "As1", "mean": -1.02, "tensor": [[-0.27, 0, -0.24], [0, -1.6, 0], [-0.25, 0, -1.2]]}, {"site": "As2", "mean": -0.79, "tensor": [[-0.17, 0, -0.66], [0, -1.38, 0], [-0.62, 0, -0.82]]}, {"site": "As3", "mean": -1.1, "tensor": [[-0.77, 0, -0.64], [0, -1.32, 0], [-0.67, 0, -1.22]]}]}, "structure": {"cell": {"a": 16.132, "b": 3.707, "c": 9.63, "beta": 105.05}, "sites": [["Ge", "4i", 0.0682, 0, 0.0923], ["Si", "4i", 0.262, 0, 0.7066], ["Si", "4i", 0.3683, 0, 0.582], ["As", "4i", 0.0388, 0, 0.3325], ["As", "4i", 0.3344, 0, 0.3269], ["As", "4i", 0.3426, 0, 0.9507]], "relaxed_in": "r²SCAN+rVV10", "starting_structure": "a calculated one from the Open Quantum Materials Database"}, "ground_state": {"method": "r²SCAN+rVV10", "program": "dft", "energy_above_hull_meV_per_atom": 0, "magnetic_order": "none"}, "notes_on_the_results": {"notes": ["Those differ slightly, which adds to the error of any difference between the runs, and can by itself fail a check.", "The field's first k-mesh was too coarse, so HSE06's response is from a finer one.", "Light that passes straight through the layers has indices of 3.267 and 3.353, which differ by 0.086.", "Where the gap without exact exchange is narrow or closed, as it is here, HSE06's electronic permittivity can be far off.", "The remaining notes are on the crystal's structure and ground state.", "At its size, the gap in r²SCAN+rVV10 is typically 20 to 40% too narrow, by our tests, and can be under half the real one."]}, "run_times": {"this_property": ["HSE06 single point (12 atoms, 36 k-points): 24 s on 16 vCPUs (Intel Xeon).", "HSE06 DFPT permittivity and Born charges with their ground state (12 atoms, 36 k-points): 13 min on 32 vCPUs (Intel Xeon).", "r²SCAN DFPT permittivity and Born charges with their ground state (12 atoms, 36 k-points): 73 s on 16 vCPUs (AMD EPYC).", "r²SCAN DFPT permittivity and Born charges with their ground state (12 atoms, 96 k-points, further k-points of its own for the field's response): 91 s on 16 vCPUs (AMD EPYC).", "HSE06 DFPT permittivity and Born charges with their ground state (12 atoms, 144 k-points, further k-points of its own for the field's response): 9.3 min on 32 vCPUs (Intel Xeon).", "Together these used 13 vCPU-hours."]}}